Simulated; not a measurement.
{"kind": "a ferroelectric domain wall's energy and its barrier to moving", "material": "CuBr", "phase": "wurtzite (P6₃mc), whose non-polar parent has flat hexagonal layers. That phase is assumed, and needn't be the stable one, nor switch in practice", "condition": "on its own relaxed lattice", "wall": "180° wall on (10-10), the zigzag inversion boundary IDB*", "method": "Plane-wave PAW DFT at 0 K, with no applied field and no zero-point energy, in our DFT code, whose builds are named with the runs below. The main method is r²SCAN+rVV10, on whose forces the structures were relaxed. The periodic cell has 36 sites and two walls, and is 31 Å long. Its first two vectors are the single domain's, and its third was free. The two domains were joined at a plane and relaxed, from 3 starts. The learned potential PET-MAD then relaxed 15 shaken or shifted copies of one wall, and DFT tried 2 of the other forms that it found. In these soft halides the lower structures that such a search finds are mostly no single flat wall, as further rows reverse or cations leave their columns, though some are another form of one. So the wall was kept as the plain join relaxed, in every method. The step is a climbing elastic band of 9 images, on which one wall moves by 3.42 Å to its next like place, everywhere at once. PET-MAD relaxed 4 starting paths, and DFT 2 of them, with steps that the potential proposed. All that was done again in r²SCAN and PBEsol, each from its own relaxed crystal. The values in LDA and HSE06 are single points on the main method's structures, stretched to each one's own lattice, which tend to agree better than separate relaxations would. Our DFT code's energies are on a 3×5×1 k-mesh through Γ, where the relaxations had it shifted, at a cutoff of 450 eV (360 in HSE06). Its search for lower electronic states was on for each of those points, which were closed shells, without spin. A real wall moves far more easily, by small nuclei and with the help of heat.", "numerical_checks": "In a few early wurtzites and PbTiO₃, VASP's wall energies and barriers on the same structures lay within 3% of these. In 19 walls a search three times as wide changed no energy by over 0.1%, and lowered no barrier by over 3.4 mJ/m² (7%). In short cells of 17 wurtzites and PbTiO₃ the RPA's wall energies lay 3 to 14% over r²SCAN's, and its barriers within 9%. In AgI, CuI and CuBr its energies were 25 to 290% higher, and its barriers up to 41%. In nine fluorites its energies lay within 3%, but for the Pbca wall's, which were about 10 mJ/m² (35 to 71%) lower, and its barriers were up to 54% higher. In longer cells GaN's values moved by under 1%, and the energy and barrier of PbTiO₃'s 90° wall by 1.5 and 11%.", "series": ["Domain walls in CuBr, on its own relaxed lattice, changing the wall", "The 180° wall on (10-10), the zigzag inversion boundary IDB*, in bulk CuBr that is strained across its polar axis, changing the biaxial strain", "The 180° wall on (10-10), the zigzag inversion boundary IDB*, in crystals of the wurtzite family on their own lattices, changing the crystal"], "lab_check": "No measured barrier or binding energy was found, nor any directly measured wall energy, so those are unchecked. The main method met five of six marks on walls' structure and gap, which were set beforehand. At GaN's (10-10) wall one domain's Ga layers lie 7.5 pm along c from the other's N layers, against a measured 8 ± 1 (7% less), and the wall expands by 4.7 pm, against 0 ± 4, which is the miss (1.7% of the planes' spacing; Labat et al., doi:10.1021/acsnano.5b03857). That plane is lower than (11-20), as is seen. The gap there is unchanged within 0.4%, where luminescence suggests a fall of 0.55% (arXiv:1607.04036). That met its mark only barely, so small changes of a gap shouldn't be trusted. In GaN with 31% Sc, the steps between facing columns are 2% larger for the metals, and 15% smaller for N, than those imaged in a film that its authors modelled at that share (arXiv:2312.08645).", "doubts": ["Some of these results are doubtful; see the notes after them."], "wall_energy_mJ_per_m2": {"r²SCAN+rVV10": 10.8, "r²SCAN": 15.8, "PBEsol": 10.3, "LDA": 17.4, "HSE06": 66.9}, "lower_structures_that_aren't_counted": "The search, or a dip in a band, lowered the cell by 43 mJ/m² in r²SCAN+rVV10, 13 mJ/m² in r²SCAN and 64 mJ/m² in PBEsol, so the plain join is only metastable there.", "barrier_to_one_step_mJ_per_m2": {"r²SCAN": 61.9}, "agreement": "The methods agree on the sign of the wall's energy, and span 85% of the largest value. Only r²SCAN gave the barrier.", "frame": "The wall lies in the xy plane, with the domain A above it and B below, and a step moves it upwards, so that B grows. From the non-polar parent, A's cations are shifted against its anions towards +x, and B's towards −x, and at a 90° wall both towards +z as well. A row is a line of atoms along x.", "in_r²SCAN+rVV10": {"single_domain": {"lattice_Å": {"a": 3.951, "c": 6.55}, "change_of_polarisation_as_the_wall_passes_by_Berry_phases_µC_per_cm2": 60.5}, "expansion_across_the_wall_pm": -6, "offset_of_A's_cation_lattice_from_B's_along_x_and_y_pm": [199, 0], "rows_across_the_wall": {"columns": "element, height above the wall (Å), shift along x (Å) from the middle of its three anions in the basal plane and the two along c", "rows": ["Cu -5.7 -0.855", "Cu -4.6 -0.857", "Cu -2.3 -0.839", "Cu -1.1 -0.937", "Cu 1.1 0.937", "Cu 2.3 0.839", "Cu 4.6 0.856", "Cu 5.7 0.855", "Cu 8.0 0.854"]}, "bonds_and_charges": {"about": "An ion's neighbours are the counter-ions within 1.27 times the mean of its three shortest bonds.", "in_a_domain": {"Cu": {"ions_by_number_of_neighbours": {"4": 2}, "shortest_mean_longest_bond_Å": [2.419, 2.432, 2.437], "least_and_most_Bader_charge": [0.53, 0.53]}, "Br": {"least_and_most_Bader_charge": [-0.53, -0.53]}}, "within_2.9_Å_of_the_wall": {"Cu": {"ions_by_number_of_neighbours": {"4": 4}, "shortest_mean_longest_bond_Å": [2.412, 2.441, 2.509], "least_and_most_Bader_charge": [0.51, 0.53]}, "Br": {"least_and_most_Bader_charge": [-0.53, -0.52]}}}}, "in_r²SCAN": {"lattice_Å": {"a": 3.982, "c": 6.58}, "change_of_polarisation_as_the_wall_passes_by_Berry_phases_µC_per_cm2": 59.3}, "in_PBEsol": {"lattice_Å": {"a": 3.936, "c": 6.495}, "change_of_polarisation_as_the_wall_passes_by_Berry_phases_µC_per_cm2": 60.4}, "beyond_DFT": {"about": "Single points in a shorter cell, of 20 atoms, on the main method's structures and lattice. The RPA is on r²SCAN's orbitals, at 570 eV with a screening cutoff of 400 eV, and its convergence wasn't tested. r²SCAN's values there differ from its own above by over a fifth, so only the two methods' difference should be read. Our DFT code warned of large_rpa_mesh_correction.", "wall_energy_and_barrier_mJ_per_m2": {"RPA": [76, 82], "r²SCAN": [20, 58]}}, "band_edges": {"about": "On the k-mesh, with the potentials lined up in the middles of the domains.", "r²SCAN+rVV10": {"gap_of_a_single_domain_eV": 0.918, "gap_of_the_cell_with_walls_eV": 0.925, "shifts_of_its_valence_and_conduction_edges_eV": [-0.04, -0.03]}, "HSE06": {"gap_of_a_single_domain_eV": 2.195, "gap_of_the_cell_with_walls_eV": 2.179, "shifts_of_its_valence_and_conduction_edges_eV": [-0.04, -0.05]}}, "structure_in_r²SCAN+rVV10": {"about": "The atoms within 5.5 Å of the plane where the domains were joined, in Å.", "cell": [[6.55, 0.0, 0.0], [0.0, 3.951, 0.0], [0.0, 1.975, 30.664]], "atoms": ["Cu 2.217 0.001 -4.525", "Br -0.202 0.001 -4.534", "Cu -1.045 0.001 -2.249", "Br 3.081 0.001 -2.249", "Cu 2.190 1.976 -1.102", "Br -0.221 1.977 -1.112", "Cu 0.957 1.976 1.103", "Br 3.368 1.976 1.112", "Cu 4.192 3.951 2.249", "Br 0.065 3.951 2.249", "Cu 0.928 3.951 4.526", "Br 3.348 3.951 4.534"]}, "notes_on_the_results": {"doubts": ["The values are those of the plain join, though the search found a lower structure in at least one functional.", "In r²SCAN+rVV10: The band passes a form that lies at least 52 meV below both its ends (35% of its height), which the values leave out. With so deep a dip, the band is given no barrier.", "In PBEsol: The band passes a form that lies at least 76 meV below both its ends (41% of its height), which the values leave out. With so deep a dip, the band is given no barrier.", "A barrier is its band's top over that join, and the images can step over a well. "]}, "run_times": ["r²SCAN+rVV10 relaxation of the unit cell in our DFT code, with starts or steps proposed by the learned potential PET-MAD, and its Berry phases (4 atoms): 62 s on 8 vCPUs (Intel Xeon).", "r²SCAN+rVV10 relaxations and elastic bands of a clean wall in our DFT code, with starts or steps proposed by the learned potential PET-MAD, 4 runs (20 to 36 atoms): 376 to 1,557 s each on 16 vCPUs (AMD EPYC, Intel Xeon, Intel Xeon 6975P-C).", "r²SCAN+rVV10 single points in our DFT code, with a search for lower electronic states (36 atoms): 190 s on 16 vCPUs (Intel Xeon Platinum 8375C).", "LDA relaxation of the unit cell in our DFT code, with starts or steps proposed by the learned potential PET-MAD, and its Berry phases (4 atoms): 103 s on 8 vCPUs (Intel Xeon).", "LDA single points in our DFT code, with a search for lower electronic states (36 atoms): 52 s on 16 vCPUs (Intel Xeon).", "HSE06 relaxation of the unit cell in our DFT code, with starts or steps proposed by the learned potential PET-MAD (4 atoms): 84 s on 8 vCPUs (Intel Xeon).", "HSE06 single points in our DFT code, with a search for lower electronic states (36 atoms): 25 s on one H100.", "r²SCAN relaxation of the unit cell in our DFT code, with starts or steps proposed by the learned potential PET-MAD, and its Berry phases (4 atoms): 36 s on 8 vCPUs (AMD EPYC).", "r²SCAN relaxations and elastic bands of a clean wall in our DFT code, with starts or steps proposed by the learned potential PET-MAD, 2 runs (36 atoms): 493 to 879 s each on 16 vCPUs (AMD EPYC, Intel Xeon Platinum 8488C).", "r²SCAN single points in our DFT code, with a search for lower electronic states (36 atoms): 172 s on 16 vCPUs (Intel Xeon Platinum 8375C).", "PBEsol relaxation of the unit cell in our DFT code, with starts or steps proposed by the learned potential PET-MAD, and its Berry phases (4 atoms): 64 s on 8 vCPUs (Intel Xeon).", "PBEsol relaxations and elastic bands of a clean wall in our DFT code, with starts or steps proposed by the learned potential PET-MAD, 2 runs (36 atoms): 498 to 1,153 s each on 16 vCPUs (AMD EPYC, Intel Xeon Platinum 8488C).", "PBEsol single points in our DFT code, with a search for lower electronic states (36 atoms): 31 s on 16 vCPUs (Intel Xeon 6975P-C).", "single point with r²SCAN, then the RPA, in our DFT code, 3 runs (20 atoms): 42 to 45 s each on one H100."]}